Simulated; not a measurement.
{"formula": "BaGd2CuO5", "space_group": "Pnma", "property": "the electronic and static permittivities, Born charges and optical vibrations at Γ", "method": {"name": "the dielectric response, starting from the crystal as relaxed in r²SCAN+U (U = 3 eV on Cu)", "program": "our DFT code", "run_in": "r²SCAN+U, with HSE06's ε∞", "by_quantity": ["birefringence: HSE06, on the structure from r²SCAN+U, of the electrons alone, at long wavelengths; in size", "electronic permittivity: HSE06, on the structure from r²SCAN+U", "refractive index: HSE06, on the structure from r²SCAN+U, of the electrons alone, at long wavelengths"], "in_general": "Perturbation theory gives the electronic permittivity and, except in most magnets, the Born charges. Where it can't take the ground state's functional, another stands in. Harmonic vibrations give the ions' part. Against measurements, r²SCAN's electronic permittivity was typically 5% off (HSE06's 2%), at worst 31% high or 66% low, and the top frequency 3%. Across 120 crystals, r²SCAN's static permittivity was typically 4% off below 20, and 21% above. Our DFT code gives the electrons' response and force constants. A repeat uses VASP. Our own scripts take slopes where runs give only forces or Berry phases, impose symmetry and sum rules, find the modes, and apply Gonze and Lee's formulas."}, "values": {"electronic_permittivity": "4.35 (in HSE06, on the structure from r²SCAN+U)", "static_permittivity": 19.5, "refractive_index": "2.085 (in HSE06, on the structure from r²SCAN+U)", "birefringence": "0.062 (in HSE06, on the structure from r²SCAN+U)", "lowest_optical_vibration_at_Γ_in_cm⁻¹": "60 (in r²SCAN+U)", "highest_vibration_at_Γ_without_the_longitudinal_shift_in_cm⁻¹": "593 (in r²SCAN+U)", "highest_vibration_at_Γ_with_the_longitudinal_shift_in_cm⁻¹": 600}, "structure": {"cell": {"a": 12.294, "b": 5.725, "c": 7.236}, "sites": [["Ba", "4c", 0.0945, 0.25, 0.0692], ["Gd", "4c", 0.2117, 0.25, 0.6145], ["Gd", "4c", 0.426, 0.25, 0.8953], ["Cu", "4c", 0.34, 0.25, 0.2854], ["O", "4c", 0.401, 0.25, 0.5781], ["O", "8d", 0.0673, 0.5095, 0.6672], ["O", "8d", 0.2278, 0.0068, 0.3524]], "relaxed_in": "r²SCAN+U (U = 3 eV on Cu)", "starting_structure": "a calculated one from the Materials Project"}, "notes_on_the_results": {"notes": ["Our DFT code calculated the vibrations at Γ and the Born charges in r²SCAN+U, from the forces and the Berry phases with atoms moved, for the relaxed crystal, in its magnetic order. Perturbation theory here doesn't take that functional with spin, so the electronic permittivity is HSE06's, on the same structure. The field's k-mesh was a little too coarse. So the response is corrected by half of the change that PBEsol+U shows from that mesh to a converged one, since HSE06's electronic permittivity changed by about that share in our tests. Uncorrected, its mean is 4.32. In our tests HSE06's electronic permittivity was 5% below the measured one in MnO, and 7 to 25% below PBEsol+U's in four oxides.", "Electronic permittivity ε∞, with the ions held: 4.45 along a, 4.40 along b and 4.19 along c, with a mean of 4.35. Well below the gap and above the vibrations, the mean gives a refractive index of 2.085, and the birefringence is 0.062.", "Born charges in e, as means over directions, with their range over an element's sites: Ba +2.80, Gd +3.81 to +4.11, Cu +1.76, O −2.65 to −2.43.", "Static permittivity, with the ions free and the cell held: 18.1 along a, 19.8 along b and 20.7 along c, with a mean of 19.5. Of the 15.2 that the ions add to the mean, 2.18 comes from the vibration at 258 cm⁻¹ (kinetic energy 59% O, 28% Gd and 11% Cu), 1.68 from that at 198 cm⁻¹ (46% O, 29% Cu and 25% Gd) and 1.46 from that at 87 cm⁻¹ (67% Ba, 17% O and 11% Gd). The polar vibrations' mean frequency, weighted by what each adds and taken over inverse squares, is 150 cm⁻¹.", "Optical vibrations at Γ, without the longitudinal shift, run from 60 to 593 cm⁻¹, and number 105. The lowest one's kinetic energy is 64% Ba and 28% Gd, and the highest one's 100% O. With the field that a long polar wave brings, the highest frequency in any direction is 600 cm⁻¹.", "For comparison, the crystal was relaxed again and calculated wholly in PBEsol, with a U of 7 eV on Cu. Its volume there is 2.3% smaller. That gives a mean electronic permittivity of 5.66 and a static one of 22.1, with the lowest vibration at 57 cm⁻¹."], "on_the_method": {"caveats": ["Our DFT code calculated the vibrations at Γ and the Born charges in r²SCAN+U, from the forces and the Berry phases with atoms moved, for the relaxed crystal, in its magnetic order. Perturbation theory here doesn't take that functional with spin, so the electronic permittivity is HSE06's, on the same structure. The field's k-mesh was a little too coarse. So the response is corrected by half of the change that PBEsol+U shows from that mesh to a converged one, since HSE06's electronic permittivity changed by about that share in our tests. Uncorrected, its mean is 4.32. In our tests HSE06's electronic permittivity was 5% below the measured one in MnO, and 7 to 25% below PBEsol+U's in four oxides."]}}, "run_times": {"this_calculation": ["Our DFT code, r²SCAN+U finite-difference Γ-point phonons with their ground state (36 atoms, 36 k-points, spin-polarised): 2.5 h on 16 vCPUs (Intel Xeon).", "Our DFT code, r²SCAN+U single point with Berry-phase polarisation, 33 runs (36 atoms, 60 k-points, spin-polarised): 4.1 to 15 min each on 16 vCPUs, summing to 4.2 h.", "Our DFT code, HSE06 single point (36 atoms, 12 k-points, spin-polarised): 14 min on 16 vCPUs (AMD EPYC).", "Our DFT code, HSE06 DFPT permittivity and Born charges with their ground state (36 atoms, 12 k-points, spin-polarised): 63 min on 32 vCPUs (Intel Xeon).", "Our DFT code, PBEsol+U single point, 2 runs (36 atoms, 16 k-points, spin-polarised): 73 to 87 s each on 4 vCPUs.", "Our DFT code, PBEsol+U single point, 2 runs (36 atoms, spin-polarised): 40 s (105 k-points) and 73 s (80 k-points) on 16 vCPUs (AMD EPYC).", "Our DFT code, PBEsol+U search for the lowest filling of the orbitals (36 atoms, 6 k-points, spin-polarised, light settings): 79 s on 4 vCPUs (Intel Xeon).", "Our DFT code, PBEsol+U single point with band energies, 4 runs (36 atoms, spin-polarised): from 65 s (80 k-points, bands at 59 k-points) to 2.2 min (105 k-points, bands at 36 k-points) on 16 vCPUs, summing to 6.5 min.", "Our DFT code, PBEsol+U DFPT permittivity and Born charges with their ground state (36 atoms, 12 k-points, spin-polarised): 9.6 min on 16 vCPUs (Intel Xeon).", "Our DFT code, PBEsol+U DFPT permittivity and Born charges with their ground state (36 atoms, 36 k-points, 144-point k-mesh for the field's response in a reduced basis, spin-polarised): 8.3 min on 32 vCPUs (AMD EPYC).", "Our DFT code, PBEsol+U relaxation (36 atoms, 16 k-points, spin-polarised, 6 steps): 34 s on 16 vCPUs (AMD EPYC).", "Our DFT code, PBEsol+U DFPT Γ-point phonons, permittivity and Born charges with their ground state (36 atoms, 36 k-points, 144-point k-mesh for the field's response in a reduced basis, spin-polarised): 1.8 h on 32 vCPUs (Intel Xeon).", "Together these used 210 vCPU-hours."]}}